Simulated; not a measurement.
{"series": "Metals through monolayer 1H-MoSe₂ with two Se vacancies, one in each face and as close as they can be", "what_changes": "the metal", "about": "These values are gathered from the members' own records, and the series may have further members that aren't given here. A pair of members is compared in the methods that have both. The methods disagree on it if two put it in opposite orders, each by more than any stated margin, and it's otherwise too close to tell if one is within that margin. Signs are counted likewise. A percentage is null where the mean size is within the margin. Agreement between methods doesn't show that they're right.", "quantities": [{"quantity": "the barrier for one neutral atom to pass through, from where it lands on the upper face (0 where it falls into the opening; a low one can hide a deep trap, as it leaves out the energy to get away), in eV", "methods_and_checks": ["Plane-wave PAW DFT in our DFT code, on a neutral, free-standing sheet. r²SCAN+rVV10 (in TaS₂ and NbS₂, rev-vdW-DF2) relaxed the minima and paths, which the learned potential PET-MAD-S 1.6 proposed, and the other functionals are single points at its structures. The barriers are unchecked, as we found no measured one for a metal's passage through a known opening. Against related measurements, mostly on supported sheets or bulk crystals, r²SCAN+rVV10 missed two of our marks. Taking a top under the free atom's energy plus 0.3 eV as passable, it gave 4 of 5 reported outcomes (3 of them inferred with DFT's help), but not the only one that was blocked, Au at bilayer silica. For K on graphene it gave a binding 46% (0.46 eV) stronger, and a height just over 7% lower, than those on graphite, against marks of 25% and 7%. It met our marks on 6 bond lengths in graphene's holes (1.2% off on average; 4 are EXAFS fits of N-doped carbon powders) and on adatoms' sites and magnetism (5 of 6 right, but not Co's site). The search can miss a lower path or minimum. A second one, with other random starts and twice the effort, moved 5 of 58 random cases' barriers by over 0.1 eV: one down by 0.4 eV (53%), and four up by 8 to 14%. Another learned potential led DFT to a barrier over 0.1 eV lower in 2 of 27 (by 4 to 5%), and to such a deeper minimum in 1 of 28 (by 7% of its binding). Cells about twice as large moved 10 barriers by 0.05 eV on average (1.5% of their mean, but 45% of the smallest), and their binding energies by up to 7%, though the cases that depend most on the k-mesh weren't among them. In 4 cases VASP, on the same structures, differed by up to 0.02 eV in the barrier (at most 8%) and up to 0.13 eV in the binding energy (29% of that one)."], "members": [{"member": "Li", "r²SCAN+rVV10": 3.75, "HSE06+rVV10": 3.49, "rev-vdW-DF2": 3.98, "RPBE": 3.92}, {"member": "Na", "r²SCAN+rVV10": 4.33, "HSE06+rVV10": 3.87, "rev-vdW-DF2": 4.25, "RPBE": 4.47}, {"member": "Mg", "r²SCAN+rVV10": 2.22, "HSE06+rVV10": 1.78, "rev-vdW-DF2": 2.22, "RPBE": 2.36}, {"member": "Al", "note": "From above the atom can stop at a height of 2.6 Å, but a way that never rises more than 0.1 eV above that leads on to a minimum that is 0.11 eV lower, in r²SCAN+rVV10 on the coarser k-mesh. So that minimum is taken as the landing.", "r²SCAN+rVV10": 1.54, "HSE06+rVV10": 1.49, "rev-vdW-DF2": 1.51, "RPBE": 1.53}, {"member": "K", "note": "The highest hop stays outside the sheet, on one face, so the crossing itself is easier than the barrier. In r²SCAN+rVV10 the cell's moment is 1 μB at the upper landing and 3 at the top, so the barrier assumes that the spin changes freely on the way.", "r²SCAN+rVV10": 4.84, "HSE06+rVV10": 3.69, "rev-vdW-DF2": 5.16, "RPBE": 5.33}, {"member": "Ca", "r²SCAN+rVV10": 3.59, "HSE06+rVV10": 2.99, "rev-vdW-DF2": 3.75, "RPBE": 3.97}, {"member": "Sc", "note": "In r²SCAN+rVV10 the opening holds the atom 2.7 eV more tightly than the perfect sheet does, so getting away costs more than passing.", "r²SCAN+rVV10": 2.16, "HSE06+rVV10": 1.64, "rev-vdW-DF2": 2.26, "RPBE": 2.43}, {"member": "Ti", "note": "In r²SCAN+rVV10 the opening holds the atom 2.8 eV more tightly than the perfect sheet does, so getting away costs more than passing.", "r²SCAN+rVV10": 2.23, "HSE06+rVV10": 2.28, "rev-vdW-DF2": 2.17, "RPBE": 2.27}, {"member": "V", "note": "In r²SCAN+rVV10 the opening holds the atom 1.8 eV more tightly than the perfect sheet does, so getting away costs more than passing.", "r²SCAN+rVV10": 1.55, "HSE06+rVV10": 1.84, "rev-vdW-DF2": 1.36, "RPBE": 1.59}, {"member": "Cr", "note": "In r²SCAN+rVV10 the cell's moment is 4 μB at the upper landing and 0 at the top, so the barrier assumes that the spin changes freely on the way.", "r²SCAN+rVV10": 2.39, "HSE06+rVV10": 3.0, "rev-vdW-DF2": 1.5, "RPBE": 1.89}, {"member": "Mn", "note": "In r²SCAN+rVV10 the cell's moment is 3 μB at the upper landing and 1 at the top, so the barrier assumes that the spin changes freely on the way. The top is a crossing of two electronic states, and not a smooth saddle. Other functionals would put that crossing elsewhere, so their single points there are probably too low.", "r²SCAN+rVV10": 2.24, "HSE06+rVV10": 2.38, "rev-vdW-DF2": 1.8, "RPBE": 2.06}, {"member": "Fe", "note": "In r²SCAN+rVV10 the cell's moment is 2 μB at the upper landing and 0 at the top, so the barrier assumes that the spin changes freely on the way. In r²SCAN+rVV10 the opening holds the atom 2.0 eV more tightly than the perfect sheet does, so getting away costs more than passing.", "r²SCAN+rVV10": 1.61, "HSE06+rVV10": 1.78, "rev-vdW-DF2": 1.27, "RPBE": 1.51}, {"member": "Co", "note": "In r²SCAN+rVV10 the cell's moment is 3 μB at the upper landing and 1 at the top, so the barrier assumes that the spin changes freely on the way. In r²SCAN+rVV10 the opening holds the atom 1.5 eV more tightly than the perfect sheet does, so getting away costs more than passing.", "r²SCAN+rVV10": 1.26, "HSE06+rVV10": 1.94, "rev-vdW-DF2": 0.71, "RPBE": 1.11}, {"member": "Ni", "note": "The top is a crossing of two electronic states, and not a smooth saddle. Other functionals would put that crossing elsewhere, so their single points there are probably too low.", "r²SCAN+rVV10": 1.36, "HSE06+rVV10": 1.57, "rev-vdW-DF2": 1.38, "RPBE": 1.63}, {"member": "Cu", "r²SCAN+rVV10": 2.0, "HSE06+rVV10": 2.32, "rev-vdW-DF2": 2.07, "RPBE": 2.36}, {"member": "Zn", "note": "In r²SCAN+rVV10 the cell's moment is 0 μB at the upper landing and 2 at the top, so the barrier assumes that the spin changes freely on the way.", "r²SCAN+rVV10": 2.0, "HSE06+rVV10": 1.83, "rev-vdW-DF2": 2.46, "RPBE": 2.56}, {"member": "Ga", "r²SCAN+rVV10": 2.01, "HSE06+rVV10": 1.78, "rev-vdW-DF2": 2.4, "RPBE": 2.6}, {"member": "Sr", "note": "In r²SCAN+rVV10 the cell's moment is 0 μB at the upper landing and 2 at the top, so the barrier assumes that the spin changes freely on the way.", "r²SCAN+rVV10": 4.03, "HSE06+rVV10": 2.87, "rev-vdW-DF2": 4.49, "RPBE": 4.67}, {"member": "Y", "note": "In r²SCAN+rVV10 the opening holds the atom 3.0 eV more tightly than the perfect sheet does, so getting away costs more than passing.", "r²SCAN+rVV10": 2.58, "HSE06+rVV10": 1.92, "rev-vdW-DF2": 2.77, "RPBE": 2.96}, {"member": "Zr", "note": "In r²SCAN+rVV10 the opening holds the atom 3.7 eV more tightly than the perfect sheet does, so getting away costs more than passing.", "r²SCAN+rVV10": 2.34, "HSE06+rVV10": 2.05, "rev-vdW-DF2": 2.3, "RPBE": 2.45}, {"member": "Nb", "note": "In r²SCAN+rVV10 the opening holds the atom 3.3 eV more tightly than the perfect sheet does, so getting away costs more than passing.", "r²SCAN+rVV10": 2.27, "HSE06+rVV10": 2.03, "rev-vdW-DF2": 2.22, "RPBE": 2.33}, {"member": "Mo", "note": "In r²SCAN+rVV10 the opening holds the atom 2.9 eV more tightly than the perfect sheet does, so getting away costs more than passing.", "r²SCAN+rVV10": 1.67, "HSE06+rVV10": 1.62, "rev-vdW-DF2": 1.64, "RPBE": 1.78}, {"member": "Ru", "note": "In r²SCAN+rVV10 the opening holds the atom 2.2 eV more tightly than the perfect sheet does, so getting away costs more than passing.", "r²SCAN+rVV10": 1.35, "HSE06+rVV10": 1.35, "rev-vdW-DF2": 1.17, "RPBE": 1.47}, {"member": "Rh", "note": "In r²SCAN+rVV10 the opening holds the atom 1.9 eV more tightly than the perfect sheet does, so getting away costs more than passing. The program couldn't confirm that the top is a first-order saddle.", "r²SCAN+rVV10": 1.43, "HSE06+rVV10": 1.5, "rev-vdW-DF2": 1.36, "RPBE": 1.68}, {"member": "Pd", "r²SCAN+rVV10": 2.56, "HSE06+rVV10": 2.55, "rev-vdW-DF2": 2.5, "RPBE": 2.83}, {"member": "Ag", "r²SCAN+rVV10": 2.69, "HSE06+rVV10": 2.25, "rev-vdW-DF2": 2.75, "RPBE": 3.05}, {"member": "Cd", "note": "In r²SCAN+rVV10 the cell's moment is 2 μB at the upper landing and 0 at the top, so the barrier assumes that the spin changes freely on the way.", "r²SCAN+rVV10": 2.03, "HSE06+rVV10": 1.35, "rev-vdW-DF2": 2.18, "RPBE": 2.51}, {"member": "In", "note": "The top is a crossing of two electronic states, and not a smooth saddle. Other functionals would put that crossing elsewhere, so their single points there are probably too low.", "r²SCAN+rVV10": 2.62, "HSE06+rVV10": 2.35, "rev-vdW-DF2": 2.69, "RPBE": 2.87}, {"member": "Sn", "r²SCAN+rVV10": 2.47, "HSE06+rVV10": 2.1, "rev-vdW-DF2": 2.55, "RPBE": 2.73}, {"member": "Sb", "note": "In r²SCAN+rVV10 the opening holds the atom 2.7 eV more tightly than the perfect sheet does, so getting away costs more than passing.", "r²SCAN+rVV10": 2.1, "HSE06+rVV10": 1.84, "rev-vdW-DF2": 2.17, "RPBE": 2.3}, {"member": "Cs", "note": "In r²SCAN+rVV10 the cell's moment is 1 μB at the upper landing and 3 at the top, so the barrier assumes that the spin changes freely on the way.", "r²SCAN+rVV10": 5.4, "HSE06+rVV10": 4.1, "rev-vdW-DF2": 5.71, "RPBE": 6.24}, {"member": "Hf", "note": "In r²SCAN+rVV10 the opening holds the atom 4.0 eV more tightly than the perfect sheet does, so getting away costs more than passing.", "r²SCAN+rVV10": 2.19, "HSE06+rVV10": 1.95, "rev-vdW-DF2": 2.21, "RPBE": 2.34}, {"member": "Ta", "note": "In r²SCAN+rVV10 the opening holds the atom 4.1 eV more tightly than the perfect sheet does, so getting away costs more than passing.", "r²SCAN+rVV10": 1.99, "HSE06+rVV10": 1.77, "rev-vdW-DF2": 2.04, "RPBE": 2.1}, {"member": "W", "note": "In r²SCAN+rVV10 the opening holds the atom 3.9 eV more tightly than the perfect sheet does, so getting away costs more than passing.", "r²SCAN+rVV10": 2.35, "HSE06+rVV10": 2.28, "rev-vdW-DF2": 2.28, "RPBE": 2.49}, {"member": "Re", "note": "From above the atom can stop at a height of 1.4 Å, but a way that never rises more than 0.1 eV above that leads on to a minimum that is 0.11 eV lower, in r²SCAN+rVV10 on the coarser k-mesh. So that minimum is taken as the landing.", "r²SCAN+rVV10": 1.35, "HSE06+rVV10": 1.29, "rev-vdW-DF2": 1.25, "RPBE": 1.39}, {"member": "Ir", "note": "In r²SCAN+rVV10 the opening holds the atom 2.6 eV more tightly than the perfect sheet does, so getting away costs more than passing.", "r²SCAN+rVV10": 0.45, "HSE06+rVV10": 0.4, "rev-vdW-DF2": 0.5, "RPBE": 0.74}, {"member": "Pt", "note": "In r²SCAN+rVV10 the opening holds the atom 2.5 eV more tightly than the perfect sheet does, so getting away costs more than passing. The top is a crossing of two electronic states, and not a smooth saddle. Other functionals would put that crossing elsewhere, so their single points there are probably too low.", "r²SCAN+rVV10": 1.35, "HSE06+rVV10": 1.29, "rev-vdW-DF2": 1.43, "RPBE": 1.7}, {"member": "Au", "r²SCAN+rVV10": 2.25, "HSE06+rVV10": 2.22, "rev-vdW-DF2": 2.31, "RPBE": 2.63}, {"member": "Bi", "r²SCAN+rVV10": 2.47, "HSE06+rVV10": 2.03, "rev-vdW-DF2": 2.55, "RPBE": 2.77}], "agreement": {"margin": 0.1, "all methods": {"on_each_member's_sign": {"agree": 39, "disagree": 0}, "on_each_pair's_order": {"agree": 491, "disagree": 127, "too_close_to_tell": 123}}, "HSE06+rVV10 against r²SCAN+rVV10": {"on_each_member's_sign": {"agree": 39, "disagree": 0}, "on_each_pair's_order": {"agree": 559, "disagree": 57, "too_close_to_tell": 125}, "mean_difference": -0.211, "mean_absolute_difference_as_percent_of_the_mean_size": 14.6, "mean_absolute_difference_in_changes_between_members_as_percent_of_their_mean_size": 44.0}, "rev-vdW-DF2 against r²SCAN+rVV10": {"on_each_member's_sign": {"agree": 39, "disagree": 0}, "on_each_pair's_order": {"agree": 600, "disagree": 37, "too_close_to_tell": 104}, "mean_difference": 0.00769, "mean_absolute_difference_as_percent_of_the_mean_size": 7.3, "mean_absolute_difference_in_changes_between_members_as_percent_of_their_mean_size": 25.1}, "RPBE against r²SCAN+rVV10": {"on_each_member's_sign": {"agree": 39, "disagree": 0}, "on_each_pair's_order": {"agree": 597, "disagree": 42, "too_close_to_tell": 102}, "mean_difference": 0.221, "mean_absolute_difference_as_percent_of_the_mean_size": 11.5, "mean_absolute_difference_in_changes_between_members_as_percent_of_their_mean_size": 25.6}}}, {"quantity": "the atom's binding energy in the deepest minimum that was found at the opening with the sheet's atoms in their places, from the free atom (positive where it binds), in eV", "methods_and_checks": ["Plane-wave PAW DFT in our DFT code, on a neutral, free-standing sheet. r²SCAN+rVV10 (in TaS₂ and NbS₂, rev-vdW-DF2) relaxed the minima and paths, which the learned potential PET-MAD-S 1.6 proposed, and the other functionals are single points at its structures. The barriers are unchecked, as we found no measured one for a metal's passage through a known opening. Against related measurements, mostly on supported sheets or bulk crystals, r²SCAN+rVV10 missed two of our marks. Taking a top under the free atom's energy plus 0.3 eV as passable, it gave 4 of 5 reported outcomes (3 of them inferred with DFT's help), but not the only one that was blocked, Au at bilayer silica. For K on graphene it gave a binding 46% (0.46 eV) stronger, and a height just over 7% lower, than those on graphite, against marks of 25% and 7%. It met our marks on 6 bond lengths in graphene's holes (1.2% off on average; 4 are EXAFS fits of N-doped carbon powders) and on adatoms' sites and magnetism (5 of 6 right, but not Co's site). The search can miss a lower path or minimum. A second one, with other random starts and twice the effort, moved 5 of 58 random cases' barriers by over 0.1 eV: one down by 0.4 eV (53%), and four up by 8 to 14%. Another learned potential led DFT to a barrier over 0.1 eV lower in 2 of 27 (by 4 to 5%), and to such a deeper minimum in 1 of 28 (by 7% of its binding). Cells about twice as large moved 10 barriers by 0.05 eV on average (1.5% of their mean, but 45% of the smallest), and their binding energies by up to 7%, though the cases that depend most on the k-mesh weren't among them. In 4 cases VASP, on the same structures, differed by up to 0.02 eV in the barrier (at most 8%) and up to 0.13 eV in the binding energy (29% of that one)."], "members": [{"member": "Li", "r²SCAN+rVV10": 2.45, "HSE06+rVV10": 2.6, "rev-vdW-DF2": 2.25, "RPBE": 2.01}, {"member": "Na", "r²SCAN+rVV10": 2.25, "HSE06+rVV10": 2.34, "rev-vdW-DF2": 1.9, "RPBE": 1.66}, {"member": "Mg", "r²SCAN+rVV10": 1.46, "HSE06+rVV10": 1.64, "rev-vdW-DF2": 1.05, "RPBE": 0.7}, {"member": "Al", "r²SCAN+rVV10": 2.54, "HSE06+rVV10": 2.95, "rev-vdW-DF2": 2.22, "RPBE": 1.71}, {"member": "K", "r²SCAN+rVV10": 2.7, "HSE06+rVV10": 2.77, "rev-vdW-DF2": 2.31, "RPBE": 1.92}, {"member": "Ca", "r²SCAN+rVV10": 3.59, "HSE06+rVV10": 3.52, "rev-vdW-DF2": 3.08, "RPBE": 2.51}, {"member": "Sc", "r²SCAN+rVV10": 4.68, "HSE06+rVV10": 4.64, "rev-vdW-DF2": 4.46, "RPBE": 3.78}, {"member": "Ti", "r²SCAN+rVV10": 4.73, "HSE06+rVV10": 4.74, "rev-vdW-DF2": 5.13, "RPBE": 4.37}, {"member": "V", "r²SCAN+rVV10": 3.74, "HSE06+rVV10": 3.6, "rev-vdW-DF2": 4.13, "RPBE": 3.37}, {"member": "Cr", "r²SCAN+rVV10": 2.54, "HSE06+rVV10": 2.66, "rev-vdW-DF2": 2.53, "RPBE": 1.96}, {"member": "Mn", "note": "The top is a crossing of two electronic states, and not a smooth saddle. Other functionals would put that crossing elsewhere, so their single points there are probably too low.", "r²SCAN+rVV10": 2.99, "HSE06+rVV10": 2.81, "rev-vdW-DF2": 2.96, "RPBE": 2.39}, {"member": "Fe", "r²SCAN+rVV10": 3.64, "HSE06+rVV10": 3.21, "rev-vdW-DF2": 3.63, "RPBE": 2.92}, {"member": "Co", "r²SCAN+rVV10": 3.5, "HSE06+rVV10": 3.15, "rev-vdW-DF2": 3.49, "RPBE": 2.73}, {"member": "Ni", "note": "The top is a crossing of two electronic states, and not a smooth saddle. Other functionals would put that crossing elsewhere, so their single points there are probably too low.", "r²SCAN+rVV10": 3.89, "HSE06+rVV10": 3.19, "rev-vdW-DF2": 4.12, "RPBE": 3.33}, {"member": "Cu", "r²SCAN+rVV10": 3.11, "HSE06+rVV10": 2.94, "rev-vdW-DF2": 2.67, "RPBE": 2.06}, {"member": "Zn", "r²SCAN+rVV10": 0.69, "HSE06+rVV10": 0.89, "rev-vdW-DF2": 0.25, "RPBE": -0.29}, {"member": "Ga", "r²SCAN+rVV10": 2.41, "HSE06+rVV10": 2.64, "rev-vdW-DF2": 2.29, "RPBE": 1.7}, {"member": "Sr", "r²SCAN+rVV10": 3.75, "HSE06+rVV10": 3.75, "rev-vdW-DF2": 3.14, "RPBE": 2.53}, {"member": "Y", "r²SCAN+rVV10": 5.15, "HSE06+rVV10": 5.46, "rev-vdW-DF2": 4.83, "RPBE": 4.06}, {"member": "Zr", "r²SCAN+rVV10": 6.08, "HSE06+rVV10": 6.66, "rev-vdW-DF2": 6.31, "RPBE": 5.38}, {"member": "Nb", "r²SCAN+rVV10": 5.53, "HSE06+rVV10": 5.92, "rev-vdW-DF2": 5.97, "RPBE": 4.9}, {"member": "Mo", "r²SCAN+rVV10": 3.83, "HSE06+rVV10": 4.03, "rev-vdW-DF2": 4.64, "RPBE": 3.42}, {"member": "Ru", "r²SCAN+rVV10": 4.7, "HSE06+rVV10": 4.5, "rev-vdW-DF2": 4.91, "RPBE": 3.88}, {"member": "Rh", "note": "The program couldn't confirm that the top is a first-order saddle.", "r²SCAN+rVV10": 4.6, "HSE06+rVV10": 4.38, "rev-vdW-DF2": 4.9, "RPBE": 3.84}, {"member": "Pd", "r²SCAN+rVV10": 4.28, "HSE06+rVV10": 3.88, "rev-vdW-DF2": 3.94, "RPBE": 3.03}, {"member": "Ag", "r²SCAN+rVV10": 2.5, "HSE06+rVV10": 2.56, "rev-vdW-DF2": 2.09, "RPBE": 1.33}, {"member": "Cd", "r²SCAN+rVV10": 0.53, "HSE06+rVV10": 0.67, "rev-vdW-DF2": 0.01, "RPBE": -0.58}, {"member": "In", "note": "The top is a crossing of two electronic states, and not a smooth saddle. Other functionals would put that crossing elsewhere, so their single points there are probably too low.", "r²SCAN+rVV10": 2.46, "HSE06+rVV10": 2.7, "rev-vdW-DF2": 2.28, "RPBE": 1.62}, {"member": "Sn", "r²SCAN+rVV10": 3.11, "HSE06+rVV10": 3.46, "rev-vdW-DF2": 3.09, "RPBE": 2.26}, {"member": "Sb", "r²SCAN+rVV10": 2.98, "HSE06+rVV10": 3.45, "rev-vdW-DF2": 3.08, "RPBE": 2.13}, {"member": "Cs", "r²SCAN+rVV10": 2.97, "HSE06+rVV10": 3.06, "rev-vdW-DF2": 2.55, "RPBE": 2.03}, {"member": "Hf", "r²SCAN+rVV10": 6.27, "HSE06+rVV10": 6.64, "rev-vdW-DF2": 6.03, "RPBE": 5.17}, {"member": "Ta", "r²SCAN+rVV10": 6.61, "HSE06+rVV10": 6.96, "rev-vdW-DF2": 6.54, "RPBE": 5.59}, {"member": "W", "r²SCAN+rVV10": 5.49, "HSE06+rVV10": 5.78, "rev-vdW-DF2": 6.05, "RPBE": 4.79}, {"member": "Re", "r²SCAN+rVV10": 5.03, "HSE06+rVV10": 4.96, "rev-vdW-DF2": 5.17, "RPBE": 4.0}, {"member": "Ir", "r²SCAN+rVV10": 5.47, "HSE06+rVV10": 5.39, "rev-vdW-DF2": 5.71, "RPBE": 4.52}, {"member": "Pt", "note": "The top is a crossing of two electronic states, and not a smooth saddle. Other functionals would put that crossing elsewhere, so their single points there are probably too low.", "r²SCAN+rVV10": 5.5, "HSE06+rVV10": 5.36, "rev-vdW-DF2": 5.43, "RPBE": 4.35}, {"member": "Au", "r²SCAN+rVV10": 3.14, "HSE06+rVV10": 3.18, "rev-vdW-DF2": 2.74, "RPBE": 1.8}, {"member": "Pb", "r²SCAN+rVV10": 3.0, "HSE06+rVV10": 3.35, "rev-vdW-DF2": 2.98, "RPBE": 2.1}, {"member": "Bi", "r²SCAN+rVV10": 2.58, "HSE06+rVV10": 3.13, "rev-vdW-DF2": 2.77, "RPBE": 1.77}], "agreement": {"margin": 0.1, "all methods": {"on_each_member's_sign": {"agree": 38, "disagree": 2}, "on_each_pair's_order": {"agree": 650, "disagree": 55, "too_close_to_tell": 75}}, "HSE06+rVV10 against r²SCAN+rVV10": {"on_each_member's_sign": {"agree": 40, "disagree": 0}, "on_each_pair's_order": {"agree": 691, "disagree": 23, "too_close_to_tell": 66}, "mean_difference": 0.0762, "mean_absolute_difference_as_percent_of_the_mean_size": 6.4, "mean_absolute_difference_in_changes_between_members_as_percent_of_their_mean_size": 19.4}, "rev-vdW-DF2 against r²SCAN+rVV10": {"on_each_member's_sign": {"agree": 39, "disagree": 0, "too_close_to_tell": 1}, "on_each_pair's_order": {"agree": 698, "disagree": 18, "too_close_to_tell": 64}, "mean_difference": -0.071, "mean_absolute_difference_as_percent_of_the_mean_size": 7.7, "mean_absolute_difference_in_changes_between_members_as_percent_of_their_mean_size": 23.2}, "RPBE against r²SCAN+rVV10": {"on_each_member's_sign": {"agree": 38, "disagree": 2}, "on_each_pair's_order": {"agree": 696, "disagree": 19, "too_close_to_tell": 65}, "mean_difference": -0.843, "mean_absolute_difference_as_percent_of_the_mean_size": 23.0, "mean_absolute_difference_in_changes_between_members_as_percent_of_their_mean_size": 17.3}}}]}